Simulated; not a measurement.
{"formula": "Y5Pd2Al", "space_group": "I4/mcm", "property": "orbital make-up of the electronic states", "method": {"name": "r²SCAN, with Löwdin's projections of the states", "program": "our DFT code", "known_error": "In our tests on 61 crystals, our DFT code and VASP agreed within 0.05 eV on a centre and 1 point on a share nine times in ten, but another choice of orbitals often changes a share by 10 to 60% of itself, and typically moves a centre by 0.1 eV, or by 0.3 for an early metal's d and 0.7 for a metal's p."}, "notes": ["Our DFT code projects the states on free atoms' orbitals, made orthogonal by Löwdin's method, and our own script averages over energy, so counts and shares are approximate.", "A shell's centre is the mean energy of the middle 80% of its filled states, over all its element's atoms, and its marks are the means around their 10% and 90% points. Its count includes its share of the bonds, so a formally empty shell has one too.", "Energies are from the Fermi level, and states are counted down to −12 eV, or −17 for Y 4d and Al 3p. A shell may have gaps between its marks, so its centre is a mean and needn't be a level. Weight in a distant band can pull a mark far out, and the centre too.", "Densities of states are of both spins, and are converged to about 5%, except beside narrow peaks and in dips. Those at the Fermi level are averaged over about 0.1 eV, so beside a steep edge they take in its tail.", "The rest of the states lies in shells that aren't named, such as most elements' outer s, or in no orbital, as between the atoms. Most metals' empty p shells aren't projected on, so their neighbours' counts and shares take in part of that weight.", "The d shell of Y is wide enough to take in part of the neighbours' states, so its weight in the filled states and at the Fermi level can be too high."], "caution": "The crystal's structure or ground state is in some doubt; see the notes after the results.", "structure": {"cell": {"a": 7.766, "c": 13.531}, "sites": [["Y", "4c", 0, 0, 0], ["Y", "16l", 0.161, 0.661, 0.1428], ["Pd", "8h", 0.3676, 0.8676, 0], ["Al", "4a", 0, 0, 0.25]], "relaxed_in": "r²SCAN", "starting_structure": "a calculated one from the Alexandria database"}, "values": {"filled_shells": {"Y 4d": {"electrons_per_atom": 1.9, "centre_eV": -1.69, "lower_mark_eV": -4.0, "upper_mark_eV": -0.2}, "Pd 4d": {"electrons_per_atom": 9.3, "centre_eV": -3.59, "lower_mark_eV": -4.2, "upper_mark_eV": -2.8}, "Al 3p": {"electrons_per_atom": 2.7, "centre_eV": -1.47, "lower_mark_eV": -3.2, "upper_mark_eV": -0.3}}, "states_at_the_fermi_level_per_eV_per_atom": 0.94, "mean_states_per_eV_per_atom_in_ranges_from_the_fermi_level": {"−1.5 to 0 eV": 0.71, "−0.3 to 0 eV": 0.98, "0 to 0.3 eV": 0.95, "0 to 1.5 eV": 1.18}, "shares_at_the_fermi_level_percent": {"Y 4d": 74, "Al 3p": 8, "Pd 4d": 4, "the rest": 14}, "states_at_the_fermi_level_per_eV_per_atom_of_its_element": {"Y 4d": 1.12, "Pd 4d": 0.14, "Al 3p": 0.63}}, "ground_state": {"method": "r²SCAN", "program": "our DFT code", "energy_above_hull_meV_per_atom": 21, "magnetic_order": "ferromagnetic"}, "notes_on_the_results": {"notes": ["Within 1.5 eV of the Fermi level the density of states, per eV and atom and averaged over about 0.1 eV, is highest (1.45) at +0.80 eV. Within 1.5 eV of the Fermi level it is lowest (0.50) at −1.45 eV.", "The remaining notes are on the crystal's structure and ground state.", "DFT often gives a metal weak moments that the real one lacks, so this one's may not be real."]}, "run_times": {"this_property": ["Our DFT code, r²SCAN single point with density of states (16 atoms, 6×6×6 k-mesh, 10×10×10 k-mesh for the density of states, spin-polarised): 91 s on 16 vCPUs (AMD EPYC)."]}}